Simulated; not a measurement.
{"material": "amorphous SiO₂/largely crystalline HfO₂ with an oxide layer of 75% Ca and 25% Zr", "family": "dipole layers between amorphous silica and largely crystalline hafnia", "design": {"dopant": "Ca", "codopant": "Zr", "share": 25}, "added_cations_1e14_per_cm2": {"Ca": 5.44, "Zr": 1.81}, "method": "Learned potentials made this structure. NEP89 quenched the two films, and PET-MAD relaxed them, and then, with every mass set to 25 u, melted the middle of the stack at 5000 K, held it at 3200 K for 4.5 ps, cooled it to 1400 K in 9 ps and then to 100 K, and relaxed it. r²SCAN at 500 eV (PAW, Γ point, dipole correction) then relaxed it for up to 12 steps, towards 0.12 eV/Å. Atoms tagged 0 stayed where the potentials put them, and those tagged 2 moved as one body. The undoped stacks' and crystalline oxides' values were calculated beforehand in the DFT code, with the same PAW files. A threshold shift is the vacuum step of a blank, which is the same stack with a layer of HfO₂, less this stack's.", "check_against_measurements": "This method missed its check: for six elements, differences between mean shifts were 0.32 V off, where 0.25 was allowed and predicting no change gives 0.44. That supports a large change's direction, and not its size. The other quantities are unchecked. No measured shift was compared for Ca. No measured shift was compared for Zr.", "limits": "There is no silicon channel, gate metal or fixed charge, and the layer was put at the interface by hand. The potentials have no explicit long-range electrostatics. PET-MAD's energies favour large dipoles more than r²SCAN's do, so it probably exaggerates differences between layers. The slab's free faces can set its gap. The melt's height is fixed by an assumed volume for each oxide, which the added thickness mostly repeats.", "note": "This is one small glass. Its step scatters from glass to glass by 0.6 to 1.2 V, depending on the layer, so only the mean of many is a prediction. A state's shares are as the DFT code divides it among the atoms, and another division would give other shares.", "zero_of_the_shifts": "The blank only adds HfO₂ to HfO₂, which should shift nothing, yet its vacuum step lies 0.26 ± 0.05 V from that of the stack with no layer, for an unknown cause. So the zero of these shifts is unsure by about that much, and those from the blank were mostly more negative than the measured ones.", "threshold_shift_of_all_cells_V": {"mean": -0.646, "standard_error": 0.07, "cells": 127, "mean_from_the_stack_with_no_layer": -0.382}, "r2SCAN": {"vacuum_step_hafnia_less_silica_eV": 0.324, "slab_gap_eV": 3.736, "highest_filled_state_shares": {"O": 0.95, "Si": 0.0, "Hf": 0.05, "Ca": 0.0, "Zr": 0.0}, "lowest_empty_state_shares": {"O": 0.65, "Si": 0.23, "Hf": 0.01, "Ca": 0.1, "Zr": 0.0}, "threshold_shift_V": -2.014, "largest_force_left_eV_per_angstrom": 0.108, "dopants": {"Ca": {"effective_coordination_number": 4.13, "oxygen_bond_angstrom": 2.276, "share_of_its_oxygens_on_Si": 0.52, "share_of_its_oxygens_on_Hf": 0.61}, "Zr": {"effective_coordination_number": 5.35, "oxygen_bond_angstrom": 2.087, "share_of_its_oxygens_on_Si": 0.27, "share_of_its_oxygens_on_Hf": 0.73}}, "Si_O_Si_bridges": 41, "oxygens_on_one_Si": 14, "O_O_bonds": 0}, "structure_from_the_learned_potentials": {"cell_angstrom": [10.5, 10.5, 29.0], "elements": "O O O O O O O O O Si O O Si Si O Si Si Si O O O O O O O Si O O O O O Si O O O O O O O O O O Si Si Si O Si O O O Si O O O Si Si O O Si Si Si O Si O Si Si O O Si O Si Si O Hf O O O O O O O Hf Hf O O O Hf Hf O Hf O O O Hf Hf O Hf O O O Hf O O O O O O Hf O O O O Hf O O Hf O Hf Hf O O O O Hf O Hf O O O O O Hf O Hf Hf O Hf Hf O Hf O Hf O O O Ca Zr O Zr O Ca Ca Ca O Ca O O O Ca O O O", "tags": "100100010010101110101101110110001101111000110010000000101110111110110000222121121221112121122211111112121211212221111122122112111222221221222122111111111111111111", "positions_angstrom": [[3.301, 2.424, 10.347], [7.977, 2.748, 7.018], [0.426, 9.484, 7.601], [3.003, 1.399, 12.788], [2.584, 2.646, 5.891], [4.185, 0.449, 6.352], [9.515, 9.741, 5.414], [1.488, 5.527, 9.976], [2.039, 4.202, 7.917], [7.746, 1.691, 8.214], [2.624, 5.905, 12.231], [6.371, 1.012, 7.757], [2.144, 1.438, 9.65], [0.568, 9.525, 5.974], [3.075, 2.512, 15.851], [5.478, 5.769, 9.656], [1.664, 6.655, 11.173], [9.56, 9.828, 8.388], [6.783, 10.114, 10.325], [1.297, 8.131, 5.477], [8.778, 6.252, 10.124], [2.455, 10.433, 10.201], [8.597, 4.931, 5.777], [8.287, 8.046, 12.056], [7.498, 2.089, 9.787], [2.3, 1.328, 16.597], [0.085, 3.268, 6.389], [6.458, 4.011, 15.083], [6.076, 7.322, 9.608], [8.351, 9.051, 7.633], [9.152, 0.88, 8.218], [5.559, 10.349, 7.01], [5.45, 1.631, 11.59], [0.185, 7.13, 11.601], [2.138, 6.81, 7.653], [0.709, 1.906, 10.063], [9.606, 8.952, 9.816], [8.626, 2.659, 14.534], [2.424, 7.811, 10.349], [9.245, 4.48, 8.361], [2.243, 1.184, 8.043], [7.773, 6.522, 7.728], [9.255, 7.698, 10.867], [3.005, 9.185, 10.972], [9.147, 3.828, 6.853], [1.614, 5.299, 5.594], [3.951, 2.3, 11.861], [8.038, 7.598, 5.391], [1.598, 0.23, 5.641], [6.657, 4.666, 8.988], [1.607, 3.85, 6.399], [4.051, 5.562, 8.911], [10.165, 6.702, 6.757], [6.602, 9.758, 5.87], [6.902, 1.156, 11.014], [1.216, 6.734, 6.318], [0.996, 1.878, 17.386], [1.404, 1.959, 19.929], [5.771, 8.946, 9.711], [2.69, 1.112, 6.474], [8.02, 3.987, 15.345], [2.739, 9.214, 12.542], [9.145, 2.242, 12.971], [4.629, 9.019, 10.88], [4.2, 5.388, 12.513], [8.066, 5.465, 8.908], [5.192, 5.53, 11.218], [7.939, 1.284, 12.276], [8.619, 6.443, 6.355], [5.19, 9.317, 8.242], [2.451, 5.576, 8.665], [8.099, 9.102, 6.021], [5.584, 3.831, 21.791], [4.114, 7.331, 23.179], [2.819, 2.084, 23.554], [4.049, 4.908, 15.938], [5.261, 9.081, 23.604], [8.138, 7.006, 18.062], [10.229, 7.36, 16.447], [8.114, 3.832, 21.601], [6.78, 5.303, 19.894], [6.701, 5.581, 22.082], [1.45, 2.084, 22.079], [4.355, 1.92, 19.895], [6.785, 9.001, 19.967], [4.236, 8.76, 15.165], [1.451, 9.083, 22.076], [4.593, 3.873, 19.639], [0.012, 2.081, 23.605], [0.309, 0.482, 18.865], [3.089, 3.824, 18.429], [2.82, 9.086, 23.551], [2.818, 5.587, 23.552], [4.114, 0.331, 23.181], [1.178, 3.871, 18.906], [6.903, 2.092, 20.024], [7.882, 3.634, 19.158], [0.195, 9.786, 17.165], [4.732, 6.362, 13.676], [8.883, 5.356, 15.153], [3.473, 0.182, 19.671], [2.864, 7.333, 21.594], [4.324, 8.903, 19.395], [5.259, 5.58, 23.604], [3.177, 0.462, 17.683], [8.068, 5.584, 23.558], [9.362, 9.621, 19.272], [1.533, 0.149, 13.5], [0.334, 3.833, 21.792], [1.707, 9.402, 19.819], [0.335, 7.333, 21.791], [0.012, 9.083, 23.604], [9.365, 7.332, 23.184], [10.399, 1.247, 13.264], [9.632, 4.619, 19.057], [6.194, 7.21, 19.104], [7.368, 10.259, 17.594], [4.073, 6.874, 15.887], [4.113, 3.83, 23.182], [8.114, 0.332, 21.6], [4.405, 6.12, 19.483], [8.07, 2.084, 23.559], [8.116, 7.331, 21.6], [7.75, 0.273, 19.494], [1.612, 5.681, 19.872], [6.702, 2.083, 22.084], [9.19, 1.745, 18.981], [2.723, 7.66, 17.43], [0.572, 8.975, 14.137], [2.864, 0.333, 21.595], [5.586, 0.333, 21.792], [9.367, 0.331, 23.183], [0.335, 0.332, 21.788], [1.449, 5.584, 22.078], [2.834, 7.359, 19.399], [5.261, 2.082, 23.609], [6.702, 9.082, 22.081], [8.866, 8.77, 17.293], [5.588, 7.332, 21.791], [9.364, 3.832, 23.186], [8.07, 9.085, 23.557], [9.505, 5.59, 17.196], [2.862, 3.833, 21.597], [0.011, 5.583, 23.606], [8.197, 9.021, 15.437], [10.402, 3.821, 10.334], [1.4, 8.479, 15.913], [2.0, 0.194, 15.434], [5.06, 3.165, 16.298], [4.06, 3.759, 12.657], [5.136, 9.804, 16.892], [9.226, 7.575, 14.061], [2.003, 4.491, 15.258], [2.156, 6.773, 15.12], [7.766, 0.725, 15.536], [5.9, 3.596, 18.123], [8.292, 3.82, 16.993], [5.7, 1.322, 15.915], [5.003, 8.565, 13.208], [5.541, 7.442, 17.268], [0.778, 4.7, 17.087], [9.432, 3.573, 12.196]]}, "structure_after_r2SCAN": {"cell_angstrom": [10.5, 10.5, 29.0], "elements": "O O O O O O O O O Si O O Si Si O Si Si Si O O O O O O O Si O O O O O Si O O O O O O O O O O Si Si Si O Si O O O Si O O O Si Si O O Si Si Si O Si O Si Si O O Si O Si Si O Hf O O O O O O O Hf Hf O O O Hf Hf O Hf O O O Hf Hf O Hf O O O Hf O O O O O O Hf O O O O Hf O O Hf O Hf Hf O O O O Hf O Hf O O O O O Hf O Hf Hf O Hf Hf O Hf O Hf O O O Ca Zr O Zr O Ca Ca Ca O Ca O O O Ca O O O", "tags": "100100010010101110101101110110001101111000110010000000101110111110110000222121121221112121122211111112121211212221111122122112111222221221222122111111111111111111", "positions_angstrom": [[3.28, 2.233, 10.344], [7.977, 2.748, 7.018], [0.426, 9.484, 7.601], [3.01, 1.111, 12.74], [2.584, 2.646, 5.891], [4.185, 0.449, 6.352], [9.515, 9.741, 5.414], [1.469, 5.454, 9.955], [2.039, 4.202, 7.917], [7.746, 1.691, 8.214], [2.659, 5.794, 12.164], [6.371, 1.012, 7.757], [2.085, 1.329, 9.652], [0.568, 9.525, 5.974], [3.012, 2.082, 15.771], [5.469, 5.722, 9.67], [1.707, 6.584, 11.139], [9.56, 9.828, 8.388], [6.824, 10.05, 10.256], [1.297, 8.131, 5.477], [8.794, 6.238, 10.116], [2.306, 10.28, 10.146], [8.597, 4.931, 5.777], [8.329, 7.98, 12.05], [7.485, 2.065, 9.785], [2.241, 0.91, 16.534], [0.085, 3.268, 6.389], [6.42, 3.51, 14.994], [6.046, 7.283, 9.636], [8.351, 9.051, 7.633], [9.152, 0.88, 8.218], [5.559, 10.349, 7.01], [5.455, 1.516, 11.559], [0.242, 7.112, 11.53], [2.138, 6.81, 7.653], [0.657, 1.844, 10.029], [9.623, 8.943, 9.804], [8.647, 2.251, 14.519], [2.522, 7.662, 10.243], [9.245, 4.48, 8.361], [2.243, 1.184, 8.043], [7.773, 6.522, 7.728], [9.293, 7.685, 10.855], [2.997, 9.074, 10.879], [9.147, 3.828, 6.853], [1.614, 5.299, 5.594], [3.924, 2.085, 11.854], [8.038, 7.598, 5.391], [1.598, 0.23, 5.641], [6.657, 4.666, 8.988], [1.607, 3.85, 6.399], [4.051, 5.562, 8.911], [10.165, 6.702, 6.757], [6.602, 9.758, 5.87], [6.903, 1.064, 10.976], [1.216, 6.734, 6.318], [0.934, 1.455, 17.319], [1.412, 1.416, 19.827], [5.775, 8.91, 9.702], [2.69, 1.112, 6.474], [7.974, 3.565, 15.3], [2.696, 8.94, 12.441], [9.171, 1.974, 12.952], [4.624, 9.051, 10.85], [4.186, 5.188, 12.487], [8.066, 5.465, 8.908], [5.2, 5.383, 11.212], [7.953, 1.104, 12.207], [8.619, 6.443, 6.355], [5.19, 9.317, 8.242], [2.451, 5.576, 8.665], [8.099, 9.102, 6.021], [5.559, 3.289, 21.684], [4.089, 6.79, 23.072], [2.794, 1.543, 23.447], [4.008, 4.451, 15.782], [5.236, 8.54, 23.497], [8.105, 6.546, 17.952], [10.211, 6.92, 16.333], [8.089, 3.291, 21.494], [6.758, 4.789, 19.782], [6.676, 5.04, 21.975], [1.425, 1.543, 21.972], [4.336, 1.381, 19.79], [6.769, 8.482, 19.856], [3.942, 8.368, 15.174], [1.426, 8.542, 21.97], [4.564, 3.338, 19.548], [-0.013, 1.54, 23.498], [0.289, -0.032, 18.786], [3.074, 3.297, 18.321], [2.794, 8.544, 23.444], [2.793, 5.046, 23.446], [4.089, -0.21, 23.074], [1.146, 3.353, 18.782], [6.868, 1.58, 19.914], [7.869, 3.129, 19.085], [0.182, 9.328, 17.058], [4.74, 6.109, 13.677], [8.811, 4.944, 15.099], [3.426, -0.335, 19.578], [2.839, 6.792, 21.487], [4.303, 8.401, 19.258], [5.234, 5.039, 23.497], [3.091, -0.005, 17.594], [8.044, 5.042, 23.451], [9.333, 9.112, 19.154], [1.478, -0.194, 13.45], [0.309, 3.292, 21.685], [1.668, 8.86, 19.722], [0.31, 6.792, 21.684], [-0.012, 8.541, 23.497], [9.34, 6.791, 23.077], [10.409, 0.945, 13.153], [9.619, 4.122, 18.959], [6.164, 6.707, 18.998], [7.323, 9.794, 17.502], [4.012, 6.405, 15.824], [4.088, 3.289, 23.075], [8.089, -0.209, 21.493], [4.382, 5.608, 19.341], [8.045, 1.543, 23.452], [8.091, 6.79, 21.493], [7.722, -0.233, 19.408], [1.602, 5.154, 19.758], [6.676, 1.542, 21.977], [9.174, 1.235, 18.912], [2.65, 7.136, 17.349], [0.569, 8.611, 14.043], [2.839, -0.208, 21.488], [5.561, -0.208, 21.685], [9.342, -0.21, 23.076], [0.31, -0.209, 21.681], [1.424, 5.043, 21.971], [2.796, 6.826, 19.314], [5.236, 1.54, 23.502], [6.677, 8.541, 21.974], [8.858, 8.312, 17.196], [5.563, 6.79, 21.684], [9.339, 3.291, 23.079], [8.045, 8.544, 23.45], [9.483, 5.145, 17.125], [2.836, 3.292, 21.491], [-0.014, 5.042, 23.5], [8.168, 8.623, 15.345], [10.368, 3.753, 10.389], [1.43, 8.055, 15.813], [1.927, -0.18, 15.348], [4.992, 2.697, 16.212], [3.982, 3.567, 12.604], [5.072, 9.34, 16.87], [9.203, 7.206, 14.008], [1.932, 4.043, 15.156], [2.094, 6.306, 15.011], [7.715, 0.303, 15.493], [5.859, 3.075, 18.015], [8.26, 3.374, 16.926], [5.612, 0.838, 15.8], [4.835, 8.363, 13.265], [5.509, 6.98, 17.142], [0.762, 4.258, 16.999], [9.491, 3.359, 12.273]]}, "run_times": ["melt and quench of 2 cells with the learned potential PET-MAD, 64 runs (162 atoms): 1,955 to 5,903 s each on 4 vCPUs (AMD EPYC, Intel Xeon).", "r²SCAN relaxation, 127 runs (162 atoms): 81 to 926 s each on 16 vCPUs (AMD EPYC, Intel Xeon).", "HSE06 single point, 4 runs (162 atoms): 489 to 983 s each on 16 vCPUs (AMD EPYC, Intel Xeon)."]}